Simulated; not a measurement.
{"formula": "Ca4Ag3Sn", "space_group": "R-3m", "property": "surface energy and work function", "of": {"face": "(0 0 0 1)", "terminations": ["Ag, with Ca at 1.06 Å, Ag at 2.12 Å, Ca at 3.21 Å and Sn at 4.35 Å beneath it as cut", "Ca, with Ag at 1.06 Å, Ca at 2.15 Å and Sn at 3.28 Å beneath it as cut"]}, "method": {"name": "r²SCAN on a slab", "program": "dft", "known_error": "In our r²SCAN tests, work functions were 0.2 eV too low on average and up to 0.7 (37 faces of 16 crystals), and five elements' mean surface energies within 21% of measurement; compounds' are untested."}, "notes": ["The surface stress is rough: in our test on one face of a metal, it went from 0.8 to 1.9 N/m with the mesh and the thickness.", "The cut breaks 25.3 Ca–Ag (3.18 to 3.21 Å), 12.6 Ag–Ag (3.69 Å) and 12.6 Ca–Ca (3.69 Å) bonds per nm², for the two new faces together.", "The slab's two sides differ, so its energy and stress are their means, and any pair of numbers is in the order of the terminations.", "The slab is bare and stoichiometric. A learned potential (PET-OMat) chose its cut and starting positions, from which r²SCAN relaxed it, with its middle held. A reconstruction may have been missed, and no other thickness was tried.", "The values leave out spin–orbit coupling."], "structure": {"cell": {"a": 5.236, "c": 26.068}, "sites": [["Ca", "6c", 0, 0, 0.1232], ["Ca", "6c", 0, 0, 0.374], ["Ag", "3a", 0, 0, 0], ["Ag", "6c", 0, 0, 0.2521], ["Sn", "3b", 0, 0, 0.5]], "relaxed_in": "r²SCAN", "starting_structure": "a calculated one from the Alexandria database", "slab": {"atoms": 16, "thickness_A": 17.4, "surface_cell": {"a": 5.24, "b": 5.24, "gamma": 120.0}}}, "values": {"mean_surface_energy_J_per_m2": 0.75, "work_function_eV": [3.1, 2.48], "mean_tensile_surface_stress_averaged_over_directions_N_per_m": 0.5, "outer_atoms_move_out_from_slab_middle_A": [{"Ag": -0.45}, {"Ca": -0.03}]}, "ground_state": {"method": "r²SCAN", "program": "dft", "energy_above_hull_meV_per_atom": 35, "magnetic_order": "none"}, "notes_on_the_results": {"notes": ["Another cut of this face gives 0.65 J/m², as the mean of its two sides.", "Another cut of this face gives 0.73 J/m²."]}, "run_times": {"this_property": ["The learned potential PET-OMat, first guess at the structure, which DFT may not use (8 atoms): 7 s on 4 vCPUs (AMD EPYC).", "The learned potential PET-OMat, screening and relaxations of candidate slabs, 3 runs (at most 112 atoms): from 30 s (1 face) to 3.5 min (15 faces) on 16 vCPUs (AMD EPYC), summing to 4.8 min.", "r²SCAN relaxation in a fixed cell, 6 runs (cell with vacuum): from 25 s (16 atoms, 49 k-points, 4 steps) to 3.5 min (48 atoms, 16 k-points, 8 steps) on 16 vCPUs (Intel Xeon), summing to 7.5 min.", "r²SCAN single point, 10 runs: from 18 s (16 atoms, 121 k-points, cell with vacuum) to 3.6 min (48 atoms, 36 k-points, cell with vacuum) on 16 vCPUs (Intel Xeon), summing to 12 min.", "r²SCAN single point (8 atoms, 900 k-points): 1.8 min on 4 vCPUs (Intel Xeon).", "Together these used 6.7 vCPU-hours.", "These runs were for 6 cuts of its faces together."]}}